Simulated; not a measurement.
{"formula": "YSI", "space_group": "Pmmn", "property": "spin–orbit splittings at the band edges", "method": {"name": "r²SCAN with spin–orbit coupling", "program": "dft", "known_error": "In our tests on 11 semiconductors with no atom heavier than tellurium, r²SCAN's split-off energies were typically 5% under the measured ones (in Carrier and Wei, arXiv:cond-mat/0403409), while its gaps are usually too narrow, and its spin splittings have had only one test against measurement (Sakano et al., arXiv:1205.3005)."}, "notes": ["The bands, and so the gap, were made self-consistent with spin–orbit coupling, with no atom moved.", "The crystal has an inversion, which with time reversal keeps every level twofold, so no band's spins are split.", "The remaining notes are on the crystal's structure and ground state.", "The gap in r²SCAN+rVV10 is typically 20 to 30% too narrow, by our tests.", "With spin–orbit coupling a gap in r²SCAN+rVV10 is usually too narrow, so it needn't be nearer the real one than the gap without."], "values": {"r²SCAN_gap_without_the_coupling_eV": 2.98, "r²SCAN_gap_with_the_coupling_eV": 2.84, "valence_top_at": "Γ", "conduction_bottom_at": "Γ", "valence_spin_splitting_meV": 0, "valence_spin_splitting_coefficient_α_eV_Å": 0, "conduction_spin_splitting_meV": 0, "conduction_spin_splitting_coefficient_α_eV_Å": 0}, "structure": {"origin_choice": 2, "cell": {"a": 4.172, "b": 5.341, "c": 9.163}, "sites": [["Y", "2a", 0.25, 0.25, 0.1221], ["S", "2b", 0.25, 0.75, 0.0715], ["I", "2b", 0.25, 0.75, 0.6377]], "relaxed_in": "r²SCAN+rVV10", "starting_structure": "a calculated one, made by putting other elements into a structure from the Materials Project or the Crystallography Open Database and relaxing it with the learned potential PET-OMat"}, "ground_state": {"method": "r²SCAN+rVV10", "program": "dft", "energy_above_hull_meV_per_atom": 0, "magnetic_order": "none"}, "notes_on_the_results": {"notes": ["Without the coupling, neither edge is a threefold level that lies clear of the other bands, so no split-off energy is given."]}, "run_times": {"this_property": ["r²SCAN single point, 2 runs (6 atoms): 6 s (48 k-points) and 10 s (180 k-points) on 4 vCPUs (AMD EPYC).", "r²SCAN single point with band energies, 4 runs (6 atoms, 48 k-points): from 5 s (bands at 25 k-points) to 9 s (bands at 30 k-points) on 4 vCPUs (AMD EPYC), summing to 29 s.", "r²SCAN+SOC single point with band energies (6 atoms, 48 k-points, with a search for the band edges over many further k-points): 6 s on 16 vCPUs (AMD EPYC).", "Together these used 4.6 vCPU-minutes."]}}